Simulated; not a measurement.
{"formula": "Ba4Mn3CmO12", "space_group": "C2/m", "property": "magnetic ground state among collinear orders", "method": {"name": "r²SCAN+U (U = 1.7 eV on Mn)", "program": "dft", "known_error": "On oxides and halides with a U in our tests, it told rightly whether a magnet has a net moment or is an antiferromagnet in 158 of 184, missed measured ordered moments by 0.3 μB on average, and gave an order to 10 of 11 that really have none."}, "notes": ["The moments are spins alone, and a site's is that within a sphere whose radius is about 0.4 of its atom's shortest bond.", "A label such as Mn1 counts that element's sites, in the structure's order.", "The values with spin–orbit coupling rest on a further run, with no atom moved and the spins started along c. All the others leave it out.", "Nearly all the compounds of Cm from which the hull is built are copies of like elements' compounds, so a missing competing phase is likelier than usual.", "In our tests on oxides, the gap in r²SCAN with a U missed measured ones by 0.5 eV on average, and was about as often too wide as too narrow."], "caution": "Some of these results are doubtful; see the notes after them.", "values": {"magnetic_order": "antiferromagnetic", "kind_of_order_is_decided_in_this_method": false, "net_moment_μB_per_formula_unit": 0.0, "site_moments_μB": {"Mn1": [2.55, -2.55], "Mn2": [2.58, -2.58], "Cm": [5.44, -5.44], "O2": [0.07, -0.07]}, "with_spin_orbit": {"sizes_of_spin_moments_μB": {"Mn": 2.57, "Cm": 5.19}}, "without_it_on_the_same_k_points": {"sizes_of_spin_moments_μB": {"Mn": 2.57, "Cm": 5.44}}, "list_of_orders": [{"order": "spins opposed in all of the Mn–Mn pairs at 2.53 Å and none of the Cm–Mn pairs at 4.05 Å", "energy_meV_per_magnetic_atom": -12.0}, {"order": "spins opposed in half of the Mn–Mn pairs at 2.53 Å and none of the Cm–Mn pairs at 4.05 Å", "energy_meV_per_magnetic_atom": -5.6}, {"order": "the ground state's order (spins opposed in all of the Mn–Mn pairs at 2.53 Å and 1/3 of the Cm–Mn pairs at 4.05 Å)", "energy_meV_per_magnetic_atom": -2.4}, {"order": "parallel spins", "energy_meV_per_magnetic_atom": 0}, {"order": "spins opposed in all of the Mn–Mn pairs at 2.53 Å and all of the Cm–Mn pairs at 4.05 Å", "energy_meV_per_magnetic_atom": 22}, {"order": "Cm opposed to Mn (spins opposed in none of the Mn–Mn pairs at 2.53 Å and all of the Cm–Mn pairs at 4.05 Å)", "energy_meV_per_magnetic_atom": 39}]}, "structure": {"cell": {"a": 10.034, "b": 5.837, "c": 10.109, "beta": 109.38}, "sites": [["Ba", "4i", 0.2125, 0, 0.6523], ["Ba", "4i", 0.3725, 0, 0.107], ["Mn", "2a", 0, 0, 0], ["Mn", "4i", 0.0938, 0, 0.262], ["Cm", "2d", 0, 0.5, 0.5], ["O", "4i", 0.0976, 0, 0.867], ["O", "4i", 0.2928, 0, 0.3547], ["O", "8j", 0.0595, 0.2315, 0.3727], ["O", "8j", 0.1179, 0.2191, 0.1232]], "relaxed_in": "r²SCAN+U (U = 1.7 eV on Mn)", "starting_structure": "a guess, made by putting other elements into another crystal's structure, with its cell estimated from like compounds, by learned potentials and a fit to DFT's volumes"}, "ground_state": {"method": "r²SCAN+U", "program": "dft", "energy_above_hull_meV_per_atom": 0}, "notes_on_the_results": {"notes": ["By their coarse meshes of k-points, the list's energies can be several meV off.", "The crystal's relaxation began in space group R-3m with 20 atoms in the primitive cell, and didn't keep that symmetry.", "The magnetic order is undecided, since the order that was lowest in rougher runs has no final run on this structure. The values are for the lowest that has one. Spins are opposed in all of the Mn1–Mn2 pairs at 2.50 Å. The spins form alternating (012) layers, 1.8 Å apart. The pairs that O bridges at over 140° are Cm–O–Mn at 3.99 Å (167°), all opposed; and Cm–O–Mn at 4.09 Å (175°), all parallel.", "This is the lowest state found from 17 collinear starts. The list's distances and energies, per Mn or Cm atom, are from rougher runs with fewer k-points, on the structure to which parallel spins first relaxed. With the two compared states relaxed and with the full k-points, this state lies 7.3 meV per Mn or Cm atom below parallel spins. The order that is lowest in the list ends 4.8 meV per Mn or Cm atom above this one. It seems to lack the change of structure that this one has. So that difference may be no coupling of the spins, and the pattern of the opposed spins is in doubt. The list leaves out further states, from +8.7 up. In the list, the states at −12.0, −5.6 and 0 are metals.", "Parallel spins gain 11.8 meV per Mn or Cm atom by a distortion that changes the crystal's symmetry, to which an opposed order led, and the comparison allows for that. Much of that gain may come from another filling of the f orbitals, and not from the atoms' moves.", "The electrons with a U may settle in several states, and this is the lowest that a search found in this cell.", "The ground state's band edges weren't searched for again with spin–orbit coupling, so its gap with that may be too wide."]}}